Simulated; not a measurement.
{"material": "amorphous SiO₂/largely crystalline HfO₂ with an oxide layer of 75% Ge and 25% B", "family": "dipole layers between amorphous silica and largely crystalline hafnia", "design": {"dopant": "Ge", "codopant": "B", "share": 25}, "added_cations_1e14_per_cm2": {"B": 1.81, "Ge": 5.44}, "method": "Learned potentials made this structure. NEP89 quenched the two films, and PET-MAD relaxed them, and then, with every mass set to 25 u, melted the middle of the stack at 5000 K, held it at 3200 K for 4.5 ps, cooled it to 1400 K in 9 ps and then to 100 K, and relaxed it. r²SCAN at 500 eV (PAW, Γ point, dipole correction) then relaxed it for up to 12 steps, towards 0.12 eV/Å. Atoms tagged 0 stayed where the potentials put them, and those tagged 2 moved as one body. The undoped stacks' and crystalline oxides' values were calculated beforehand in the DFT code, with the same PAW files. A threshold shift is the vacuum step of a blank, which is the same stack with a layer of HfO₂, less this stack's.", "check_against_measurements": "This method missed its check: for six elements, differences between mean shifts were 0.32 V off, where 0.25 was allowed and predicting no change gives 0.44. That supports a large change's direction, and not its size. The other quantities are unchecked. No measured shift was compared for B. No measured shift was compared for Ge.", "limits": "There is no silicon channel, gate metal or fixed charge, and the layer was put at the interface by hand. The potentials have no explicit long-range electrostatics. PET-MAD's energies favour large dipoles more than r²SCAN's do, so it probably exaggerates differences between layers. The slab's free faces can set its gap. The melt's height is fixed by an assumed volume for each oxide, which the added thickness mostly repeats.", "note": "This is one small glass. Its step scatters from glass to glass by 0.6 to 1.2 V, depending on the layer, so only the mean of many is a prediction. A state's shares are as the DFT code divides it among the atoms, and another division would give other shares.", "zero_of_the_shifts": "The blank only adds HfO₂ to HfO₂, which should shift nothing, yet its vacuum step lies 0.26 ± 0.05 V from that of the stack with no layer, for an unknown cause. So the zero of these shifts is unsure by about that much, and those from the blank were mostly more negative than the measured ones. This layer's mean shift is negative from the blank and positive from the stack with no layer, so the calculation doesn't show which way it moves a threshold.", "threshold_shift_of_all_cells_V": {"mean": -0.161, "standard_error": 0.087, "cells": 124, "mean_from_the_stack_with_no_layer": 0.099}, "r2SCAN": {"vacuum_step_hafnia_less_silica_eV": -1.152, "slab_gap_eV": 4.271, "highest_filled_state_shares": {"Si": 0.0, "O": 0.94, "Hf": 0.06, "Ge": 0.0, "B": 0.0}, "lowest_empty_state_shares": {"Si": 0.0, "O": 0.41, "Hf": 0.57, "Ge": 0.02, "B": 0.0}, "threshold_shift_V": -1.25, "largest_force_left_eV_per_angstrom": 0.105, "dopants": {"B": {"effective_coordination_number": 3.39, "oxygen_bond_angstrom": 1.42, "share_of_its_oxygens_on_Si": 0.0, "share_of_its_oxygens_on_Hf": 0.71}, "Ge": {"effective_coordination_number": 3.96, "oxygen_bond_angstrom": 1.746, "share_of_its_oxygens_on_Si": 0.32, "share_of_its_oxygens_on_Hf": 0.5}}, "Si_O_Si_bridges": 44, "oxygens_on_one_Si": 8, "O_O_bonds": 0}, "structure_from_the_learned_potentials": {"cell_angstrom": [10.5, 10.5, 29.0], "elements": "Si O O O O O Si Si Si O O Si O O O O Si O Si O O Si Si O O O Si O O Si O O Si Si O Si O Si O O Si Si Si O O O O O Si O O O O O O O O O Si O O O Si O Si O Si O O O Si O Hf Hf Hf O O O O O O O O O O O O Hf Hf Hf O O Hf Hf Hf O Hf Hf O Hf Hf O O O O O Hf O O O Hf Hf O Hf O O O Hf O Hf O O O O O O O O Hf O O O O O O Hf Hf Hf O Hf O O O O O O O O Ge B O O O O Ge O Ge Ge O O O O Ge B O Ge O", "tags": "11100010111010010101100000010100011110001100100101010010101101101001010122221122211221111112112221212121112211112111221221111222221221212221112211111111111111111111111", "positions_angstrom": [[8.806, 5.664, 11.414], [9.007, 5.255, 9.867], [3.772, 10.182, 9.38], [1.648, 9.165, 5.603], [3.771, 7.743, 5.225], [7.476, 1.032, 5.866], [0.785, 2.334, 13.262], [8.667, 5.42, 8.279], [10.02, 4.862, 13.806], [0.483, 0.883, 12.629], [5.937, 3.442, 10.999], [5.131, 8.196, 6.012], [9.569, 9.322, 11.833], [7.151, 5.95, 8.159], [3.136, 3.356, 7.168], [5.34, 6.873, 11.744], [9.757, 3.975, 6.256], [7.895, 4.623, 12.253], [4.71, 3.02, 7.14], [3.557, 2.339, 10.738], [1.911, 4.083, 9.519], [0.182, 9.459, 6.219], [2.316, 7.725, 5.921], [6.136, 0.165, 7.888], [9.752, 8.157, 5.881], [8.655, 4.036, 7.445], [6.038, 0.501, 6.328], [1.664, 9.512, 11.055], [9.465, 2.635, 5.451], [2.604, 3.639, 10.943], [4.958, 1.707, 6.202], [1.26, 6.576, 5.502], [10.224, 6.617, 6.066], [3.151, 9.184, 10.529], [4.017, 3.181, 15.142], [5.094, 2.329, 10.215], [0.911, 5.156, 14.562], [5.891, 5.716, 7.17], [1.317, 1.88, 8.47], [0.708, 3.971, 6.974], [5.436, 10.213, 9.276], [4.321, 5.797, 12.392], [0.189, 0.71, 8.628], [9.818, 6.382, 7.638], [6.818, 9.078, 12.371], [0.458, 9.828, 7.795], [9.933, 0.17, 5.503], [5.805, 0.894, 10.346], [9.016, 1.282, 6.219], [1.666, 3.217, 12.209], [6.062, 6.858, 5.996], [10.308, 0.567, 10.152], [9.345, 1.273, 7.84], [4.539, 5.926, 8.062], [3.34, 7.689, 9.854], [2.402, 7.455, 7.531], [8.232, 7.156, 11.531], [9.585, 5.311, 5.328], [0.286, 10.283, 11.468], [3.534, 4.91, 11.31], [4.741, 8.423, 7.583], [3.271, 10.291, 15.461], [8.342, 8.484, 12.468], [5.104, 2.772, 8.684], [5.612, 8.467, 11.494], [5.697, 9.625, 5.505], [1.774, 3.389, 8.039], [10.143, 5.601, 12.348], [5.662, 4.224, 6.57], [6.67, 2.235, 13.445], [3.788, 7.325, 8.338], [5.982, 8.818, 9.931], [4.47, 4.527, 23.335], [7.97, 9.779, 23.353], [6.22, 1.862, 22.239], [7.97, 0.747, 21.961], [1.038, 6.21, 18.612], [8.087, 0.032, 17.486], [6.222, 8.485, 23.723], [4.471, 3.274, 21.75], [7.974, 8.528, 21.768], [7.771, 2.308, 17.799], [4.44, 1.868, 18.05], [6.218, 5.674, 23.768], [6.217, 0.428, 23.774], [1.415, 2.0, 14.765], [4.429, 4.38, 17.743], [3.06, 6.017, 18.132], [4.677, 8.207, 19.619], [6.214, 0.821, 18.13], [5.253, 9.798, 18.755], [4.47, 0.746, 21.953], [8.594, 9.317, 15.767], [0.838, 4.639, 19.875], [4.47, 9.781, 23.35], [0.97, 0.748, 21.954], [0.97, 4.528, 23.341], [8.01, 3.1, 19.651], [4.473, 8.526, 21.767], [4.944, 4.744, 15.85], [7.969, 4.526, 23.339], [2.77, 7.485, 20.124], [2.72, 0.431, 23.771], [9.703, 1.926, 20.121], [6.377, 6.527, 15.634], [2.971, 4.771, 19.815], [2.722, 7.117, 22.248], [9.717, 3.235, 23.714], [9.293, 4.668, 19.908], [0.667, 9.972, 19.081], [4.37, 3.284, 19.552], [0.9, 8.127, 19.51], [9.723, 8.487, 23.724], [7.879, 6.126, 19.526], [10.0, 1.605, 17.313], [1.937, 1.198, 17.236], [7.971, 6.002, 21.955], [9.72, 1.865, 22.242], [10.477, 10.047, 15.56], [9.722, 7.118, 22.249], [2.722, 5.675, 23.768], [0.986, 3.381, 18.519], [6.697, 3.828, 15.704], [9.639, 7.283, 20.106], [2.739, 1.984, 20.104], [2.722, 3.235, 23.706], [0.966, 3.275, 21.757], [9.721, 0.43, 23.775], [2.72, 1.864, 22.237], [7.97, 3.275, 21.753], [6.579, 4.538, 19.752], [9.72, 5.675, 23.769], [0.972, 6.0, 21.954], [4.458, 7.824, 15.54], [0.971, 8.525, 21.767], [0.964, 1.446, 19.132], [0.97, 9.782, 23.349], [6.221, 7.117, 22.247], [6.219, 3.233, 23.708], [3.681, 1.577, 16.189], [6.38, 7.331, 20.183], [6.578, 8.907, 15.918], [4.472, 6.0, 21.95], [2.72, 8.487, 23.721], [8.824, 5.344, 14.781], [5.76, 1.146, 16.059], [4.786, 6.903, 18.204], [6.227, 1.921, 19.972], [6.9, 2.196, 15.188], [8.609, 1.347, 17.084], [8.626, 8.346, 14.024], [8.406, 1.388, 15.571], [3.22, 6.431, 13.355], [4.178, 9.195, 11.799], [2.985, 8.702, 16.046], [2.554, 8.225, 17.687], [2.146, 6.325, 14.711], [6.47, 3.74, 12.601], [3.014, 5.669, 16.091], [1.716, 7.956, 15.053], [9.036, 7.622, 16.614], [7.942, 5.505, 17.664], [0.622, 1.036, 16.054], [5.806, 7.854, 15.724], [5.279, 4.836, 13.362], [8.129, 6.216, 16.111], [9.97, 3.24, 13.581]]}, "structure_after_r2SCAN": {"cell_angstrom": [10.5, 10.5, 29.0], "elements": "Si O O O O O Si Si Si O O Si O O O O Si O Si O O Si Si O O O Si O O Si O O Si Si O Si O Si O O Si Si Si O O O O O Si O O O O O O O O O Si O O O Si O Si O Si O O O Si O Hf Hf Hf O O O O O O O O O O O O Hf Hf Hf O O Hf Hf Hf O Hf Hf O Hf Hf O O O O O Hf O O O Hf Hf O Hf O O O Hf O Hf O O O O O O O O Hf O O O O O O Hf Hf Hf O Hf O O O O O O O O Ge B O O O O Ge O Ge Ge O O O O Ge B O Ge O", "tags": "11100010111010010101100000010100011110001100100101010010101101101001010122221122211221111112112221212121112211112111221221111222221221212221112211111111111111111111111", "positions_angstrom": [[9.069, 5.638, 11.418], [9.076, 5.267, 9.847], [3.902, 10.166, 9.456], [1.648, 9.165, 5.603], [3.771, 7.743, 5.225], [7.476, 1.032, 5.866], [1.065, 2.354, 13.267], [8.667, 5.42, 8.279], [10.476, 4.933, 13.745], [0.628, 0.938, 12.629], [6.221, 3.404, 10.948], [5.131, 8.196, 6.012], [9.758, 9.329, 11.836], [7.151, 5.95, 8.159], [3.136, 3.356, 7.168], [5.646, 6.802, 11.589], [9.757, 3.975, 6.256], [8.222, 4.565, 12.27], [4.71, 3.02, 7.14], [3.768, 2.356, 10.798], [2.034, 4.061, 9.518], [0.182, 9.459, 6.219], [2.316, 7.725, 5.921], [6.136, 0.165, 7.888], [9.752, 8.157, 5.881], [8.655, 4.036, 7.445], [6.038, 0.501, 6.328], [1.845, 9.559, 11.135], [9.465, 2.635, 5.451], [2.801, 3.655, 10.916], [4.958, 1.707, 6.202], [1.26, 6.576, 5.502], [10.224, 6.617, 6.066], [3.302, 9.151, 10.594], [4.572, 3.187, 15.19], [5.274, 2.339, 10.208], [1.405, 5.224, 14.43], [5.891, 5.716, 7.17], [1.317, 1.88, 8.47], [0.708, 3.971, 6.974], [5.547, 10.211, 9.307], [4.654, 5.745, 12.304], [0.189, 0.71, 8.628], [9.818, 6.382, 7.638], [7.026, 9.018, 12.371], [0.458, 9.828, 7.795], [9.933, 0.17, 5.503], [5.971, 0.899, 10.337], [9.016, 1.282, 6.219], [1.869, 3.246, 12.172], [6.062, 6.858, 5.996], [10.415, 0.556, 10.167], [9.345, 1.273, 7.84], [4.539, 5.926, 8.062], [3.391, 7.677, 9.866], [2.402, 7.455, 7.531], [8.513, 7.12, 11.653], [9.585, 5.311, 5.328], [0.449, 10.319, 11.49], [3.767, 4.91, 11.257], [4.741, 8.423, 7.583], [3.878, 10.334, 15.423], [8.567, 8.489, 12.521], [5.104, 2.772, 8.684], [5.84, 8.414, 11.463], [5.697, 9.625, 5.505], [1.774, 3.389, 8.039], [10.489, 5.547, 12.222], [5.662, 4.224, 6.57], [7.119, 2.191, 13.421], [3.788, 7.325, 8.338], [6.165, 8.83, 9.908], [5.237, 4.644, 23.318], [8.737, 9.896, 23.336], [6.987, 1.979, 22.221], [8.737, 0.864, 21.944], [1.752, 6.296, 18.641], [8.762, 0.143, 17.509], [6.988, 8.602, 23.705], [5.238, 3.391, 21.733], [8.741, 8.646, 21.75], [8.447, 2.43, 17.765], [5.167, 2.013, 18.048], [6.985, 5.791, 23.75], [6.984, 0.545, 23.757], [1.842, 2.007, 14.668], [5.134, 4.53, 17.694], [3.749, 6.136, 18.106], [5.428, 8.305, 19.62], [6.908, 0.924, 18.167], [5.867, 9.957, 18.798], [5.237, 0.863, 21.936], [9.149, 9.392, 15.828], [1.576, 4.704, 19.869], [5.236, 9.898, 23.333], [1.736, 0.865, 21.936], [1.737, 4.645, 23.323], [8.755, 3.209, 19.622], [5.239, 8.643, 21.749], [5.512, 4.804, 15.767], [8.735, 4.643, 23.321], [3.524, 7.603, 20.095], [3.487, 0.548, 23.754], [10.467, 2.062, 20.099], [6.965, 6.571, 15.677], [3.712, 4.884, 19.796], [3.488, 7.234, 22.23], [10.483, 3.352, 23.696], [10.036, 4.779, 19.891], [1.382, 10.085, 19.055], [5.135, 3.446, 19.526], [1.644, 8.242, 19.487], [10.49, 8.604, 23.706], [8.647, 6.247, 19.509], [10.661, 1.716, 17.28], [2.599, 1.267, 17.188], [8.738, 6.119, 21.938], [10.486, 1.982, 22.225], [11.07, 10.053, 15.638], [10.488, 7.235, 22.231], [3.489, 5.792, 23.751], [1.742, 3.48, 18.477], [7.265, 3.885, 15.573], [10.372, 7.41, 20.084], [3.486, 2.101, 20.088], [3.488, 3.352, 23.688], [1.732, 3.392, 21.739], [10.488, 0.547, 23.758], [3.487, 1.981, 22.219], [8.736, 3.392, 21.736], [7.315, 4.637, 19.754], [10.487, 5.792, 23.751], [1.738, 6.116, 21.937], [5.055, 7.854, 15.488], [1.737, 8.642, 21.749], [1.719, 1.553, 19.118], [1.737, 9.899, 23.332], [6.988, 7.234, 22.229], [6.986, 3.35, 23.69], [4.39, 1.578, 16.216], [7.137, 7.436, 20.149], [7.14, 8.919, 16.177], [5.238, 6.117, 21.932], [3.487, 8.604, 23.703], [9.336, 5.548, 14.694], [6.438, 1.174, 16.061], [5.459, 7.068, 18.148], [6.993, 2.019, 19.975], [7.528, 2.236, 15.14], [9.274, 1.46, 17.065], [8.903, 8.488, 14.073], [9.041, 1.456, 15.541], [3.67, 6.474, 13.312], [4.389, 9.09, 11.81], [3.586, 8.74, 15.992], [3.15, 8.281, 17.634], [2.65, 6.36, 14.703], [6.804, 3.662, 12.548], [3.56, 5.701, 16.056], [2.286, 8.006, 15.032], [9.653, 7.688, 16.605], [8.657, 5.538, 17.661], [1.247, 1.063, 16.044], [6.385, 7.886, 15.825], [5.614, 4.784, 13.275], [8.713, 6.295, 16.119], [10.314, 3.31, 13.672]]}, "run_times": ["melt and quench of 2 cells with the learned potential PET-MAD, 64 runs (167 atoms): 2,628 to 5,734 s each on 4 vCPUs (AMD EPYC, Intel Xeon).", "r²SCAN relaxation, 127 runs (167 atoms): 89 to 947 s each on 16 vCPUs (AMD EPYC, Intel Xeon).", "HSE06 single point, 4 runs (167 atoms): 550 to 1,149 s each on 16 vCPUs (AMD EPYC, Intel Xeon)."]}